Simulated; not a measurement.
{"formula": "HoTaO4", "space_group": "C2/c", "property": "point defect", "of": {"defect": "Zr on Ho's site"}, "method": {"name": "HSE06 supercell at one k-point, with the atoms held where r²SCAN left them after a search in PBEsol, and corrected for its size", "program": "VASP 6.6.1, with our DFT code for the band gap and the permittivities, and pydefect 0.10.1 for the correction"}, "notes": ["Charges from +1 to −1 were calculated, in a supercell of 60 atoms whose images lie 9.8 Å apart. There, at one mean-value k-point, away from Γ, VASP relaxed eleven defect structures with PBEsol, and then, with r²SCAN, the best at each charge that the defect held. A relaxation stops, often at its first step in the second functional, once it is predicted to gain under 4 meV more in the first or 8 meV in the second, and that gain is counted. One that runs out of steps may have up to 50 meV left. The size correction (after Kumagai and Oba) uses a static permittivity of 13 to 29 by axis.", "Where Zr has a partly filled d or f shell, its levels are less sure, since its structures and spins come from semilocal functionals, and a hybrid too can misplace such a shell.", "Only the nearest neighbours are listed, so longer bonds may be left out.", "The remaining notes are on the crystal's structure and ground state.", "Ho is calculated as trivalent, with its 4f electrons held in the core, so their moment and levels are left out. Its PAW file is pslibrary's, regenerated with an added f projector that was set by agreement with VASP.", "The gap in r²SCAN is usually too narrow, but the 4f levels that are left out, above all Pr's and Tb's, can really lie inside a wide gap, and make the real one narrower still.", "The ground state's values with spin–orbit coupling are our DFT code's without it, plus the changes that VASP finds in r²SCAN, since our DFT code can't add it with our PAW files that hold 4f electrons in the core."], "caution": "Some of these results are doubtful; see the notes after them.", "structure": {"cell": {"a": 6.963, "b": 10.901, "c": 5.048, "beta": 130.83}, "sites": [["Ho", "4e", 0, 0.1312, 0.25], ["Ta", "4e", 0, 0.6026, 0.25], ["O", "8f", 0.1587, 0.2894, 0.6604], ["O", "8f", 0.2442, 0.4687, 0.2133]], "relaxed_in": "r²SCAN", "starting_structure": "a calculated one from the Materials Project"}, "values": {"host_band_gap_eV": 5.72, "stable_charges": [1, 0, -1], "transition_levels": [{"charges": "+1/0", "above_valence_band_eV": 5.04, "below_conduction_band_eV": 0.68}, {"charges": "0/-1", "above_valence_band_eV": 5.36, "below_conduction_band_eV": 0.36}]}, "ground_state": {"method": "r²SCAN", "program": "our DFT code", "energy_above_hull_meV_per_atom": 0, "magnetic_order_without_4f_moments": "none"}, "notes_on_the_results": {"notes": ["VASP then ran HSE06 on four of the defect's structures and on the perfect cell, with the atoms held. Those are the states that were stable in r²SCAN or might become so, with any other spin that lay lowest in PBEsol but that neither of the two could hold, and the hybrid hasn't tested any other charge. The valence-band top is the perfect cell's highest level, moved by r²SCAN's step from its k-point to the true top, and the gap of 5.7 eV is HSE06's by our DFT code. These values leave out spin–orbit coupling, which narrows the ground state's gap by 0.04 eV. The 4f electrons of Ho are held in the core, so any band edge, level or trapping that they would bring is left out.", "As the Fermi level rises through the gap, the defect's charge goes from +1 to 0, then −1. (+1/0) lies 5.04 eV above the valence-band top and 0.68 eV below the conduction-band bottom. (0/−1) lies 5.36 eV above the valence-band top and 0.36 eV below the conduction-band bottom.", "Counting from the valence-band top, the study from r²SCAN's energies, in the same gap, has (+1/0) at 4.72 eV; (0/−1) unsettled at 5.52 eV. That study's energy at a charge of 0 isn't plain r²SCAN's, whose self-interaction tends to spread a carrier. The trapped electron's energy is taken from its orbital, as calculated in the same structure without that carrier.", "At a charge of +1, it has 8 O at 2.15 to 2.37 Å, where Ho had 8 O at 2.28 to 2.43 Å. At a charge of 0, with one unpaired electron and 76% of the atoms' spin on one Ta, it has 8 O at 2.08 to 2.46 Å, where Ho had 8 O at 2.28 to 2.43 Å. At a charge of −1, it has 8 O at 2.11 to 2.56 Å, where Ho had 8 O at 2.28 to 2.43 Å.", "With self-interaction taken out, the study in r²SCAN traps an electron 1.00 eV from the conduction-band bottom, at a charge of 0. Methods can differ by half an eV or more on such a carrier, even on one structure.", "In the study in r²SCAN, the last electron at a charge of −1 is bound hardly more deeply, if at all, than one that traps itself in the perfect crystal, which gains 0.63 eV with its self-interaction avoided. So it may belong or pass to the host, and that charge may not be stable. In such a compound of Ta, HSE06's gap may be too wide as well as too narrow, and the levels' depths err with it.", "Another form of this crystal is 3 meV per atom lower, so this one may be unstable to a distortion that this supercell can't hold."], "on_the_method": {"known_error": "Twenty donors' levels were 0.13 eV from measured ones on average, but the eight deeper than 0.1 eV were 0.3 off and the worst 1.2."}}, "run_times": {"this_property": ["Our DFT code, r²SCAN single point (12 atoms, 75 k-points): 6 s on 4 vCPUs (AMD EPYC 9R45).", "Our DFT code, HSE06 single point with band energies (12 atoms, 45 k-points, bands at 4 k-points): 52 s on 16 vCPUs (Intel Xeon).", "Our DFT code, r²SCAN single point with band energies (12 atoms, 147 k-points, bands at 4 k-points): 11 s on 4 vCPUs (Intel Xeon 6975P-C).", "Our DFT code, r²SCAN DFPT Γ-point phonons, permittivity and Born charges with their ground state (12 atoms, 75 k-points, 144-point k-mesh for the field's response in a reduced basis, 672-point k-mesh for the sum of the electric susceptibility): 11 min on 4 vCPUs (Intel Xeon 6975P-C).", "pydefect, finite-size charge corrections, 20 runs: 2 to 3 s each on 4 vCPUs (AMD EPYC), summing to 50 s.", "Its runs, timed or not, include those on the perfect crystal, and the semilocal search for the defect's structures."]}}